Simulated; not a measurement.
{"formula": "SmTiO3", "space_group": "Pnma", "property": "electric field gradients and quadrupole couplings", "method": {"name": "r²SCAN+U (U = 1.4 eV on Ti)", "program": "our DFT code", "known_error": "In our tests on 74 crystals, none a known magnet or with a U, 83 quadrupole couplings lay typically 10% from the measured ones, but small ones can be far off, and in four salts with nearly degenerate d orbitals Fe's Mössbauer splittings were mostly 1.6 to 3 times too large."}, "notes": ["The gradients are for atoms at rest. Vzz is the tensor's principal value of largest size. A coupling is the size of eQVzz/h, for the isotope's tabulated quadrupole moment Q (Stone, IAEA, INDC(NDS)-0833, 2021). A site's number counts its element's sites in the structure's order.", "The gradients are those of the magnetic state, whose order, uneven filling of the orbitals or slight distortion can give a site a gradient or an asymmetry that the structure's symmetry forbids. Where it makes a site's atoms differ, the largest is given. An NQR line leaves out the hyperfine field of that order, which would split it.", "Any hyperfine field from the 4f moments of Sm is left out.", "The remaining notes are on the crystal's structure and ground state.", "Sm is calculated as trivalent, with its 4f electrons held in the core, so their moment and levels are left out. Its PAW file is pslibrary's, regenerated with an added f projector that was set by agreement with VASP.", "Sm's empty 4f level may really lie below the conduction band, and narrow the gap.", "r²SCAN+U can choose the wrong magnetic order, or give one to a crystal that really has none.", "A U can give moments to a compound with one d electron that really has none, as it does the metal SrVO₃, and VO₂, whose ions really pair."], "caution": "The crystal's structure or ground state is in some doubt; see the notes after the results.", "structure": {"cell": {"a": 5.774, "b": 7.699, "c": 5.422}, "sites": [["Sm", "4c", 0.0712, 0.25, 0.4787], ["Ti", "4a", 0, 0, 0], ["O", "4c", 0.4668, 0.25, 0.6108], ["O", "8d", 0.1937, 0.5524, 0.6955]], "relaxed_in": "r²SCAN+U (U = 1.4 eV on Ti)", "starting_structure": "a calculated one from the Materials Project"}, "values": {"sites": {"Sm": {"Vzz_1e21_V_per_m2": null}, "Ti": {"Vzz_1e21_V_per_m2": 6.72, "asymmetry": 0.67, "Vzz_axis": "at 43° to its shortest bond (to O)", "isotope": "49Ti", "quadrupole_coupling_size_MHz": 40.2, "highest_NQR_line_MHz": 8.2}, "O1": {"Vzz_1e21_V_per_m2": -1.45, "asymmetry": 0.22, "isotope": "17O", "quadrupole_coupling_size_MHz": 0.895, "highest_NQR_line_MHz": 0.266}, "O2": {"Vzz_1e21_V_per_m2": -1.99, "asymmetry": 0.36, "isotope": "17O", "quadrupole_coupling_size_MHz": 1.23, "highest_NQR_line_MHz": 0.361}}}, "ground_state": {"method": "r²SCAN+U", "program": "our DFT code", "energy_above_hull_meV_per_atom": 0, "magnetic_order_without_4f_moments": "ferromagnetic"}, "notes_on_the_results": {"notes": ["In 10²¹ V/m², Vzz comes out as −11.3 (asymmetry 0.15) at Sm. That isn't given as a value, since the 4f electrons are frozen as a round shell, which leaves out their own gradient.", "The remaining notes are on the crystal's structure and ground state.", "The lowest calculated mixture of competing phases rests on the fitted energy of Ti, with which that metal's compounds are usually off by 0.1 eV for each of its atoms, and seldom by over 0.3. Alloys and other metal-rich compounds of Ti are left out in r²SCAN+U, and one of them might lower the mixture.", "The electrons with a U may settle in several states, and this is the lowest that a search found in this cell."]}, "run_times": {"this_property": ["Our DFT code, r²SCAN+U single point with electric field gradients (20 atoms, 160 k-points, spin-polarised): 26 s on 16 vCPUs (AMD EPYC)."]}}